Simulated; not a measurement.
{"formula": "K3Sn5Cl3F10", "space_group": "Cmcm", "property": "refractive index and optical absorption", "method": {"name": "r²SCAN+rVV10 by independent particles, moved to HSE06's gap, without excitons, local fields, phonons or spin–orbit coupling", "program": "dft", "known_error": "In our tests on 54 crystals with direct gaps over 1.2 eV, it missed the refractive index measured below the gap by 3% on average, while Abbe numbers were about a quarter too high, and absorption near the edge was often only half the measured."}, "notes": ["Local fields would lower the index and the absorption most for light polarised perpendicular to its layers. In our tests on four layered semiconductors, that index less the one within the layers was 0.2 to 0.6 too high, so a large birefringence may be half the real one, and a small one many times too small or of the wrong sign.", "The onsets share the error of HSE06's gap. In our tests on 31 oxides and halides of Zn, Cd, Ga, In, Ge, Sn or Sb, HSE06's gap was nearly always narrower than the measured one, by 0.55 eV on average.", "Coordinates of k are in the reciprocal axes of the conventional cell.", "The remaining notes are on the crystal's structure and ground state.", "The gap of a halide in r²SCAN+rVV10 is typically 25 to 35% too narrow, by our tests."], "structure": {"cell": {"a": 4.264, "b": 18.889, "c": 20.405}, "sites": [["K", "4a", 0, 0, 0], ["K", "8f", 0, 0.4419, 0.1634], ["Sn", "4c", 0, 0.7962, 0.25], ["Sn", "8f", 0, 0.1315, 0.1495], ["Sn", "8f", 0, 0.3271, 0.4997], ["Cl", "4c", 0, 0.5785, 0.25], ["Cl", "8f", 0, 0.1793, 0.6137], ["F", "4c", 0, 0.3292, 0.25], ["F", "4c", 0, 0.9056, 0.25], ["F", "8f", 0, 0.0268, 0.129], ["F", "8f", 0, 0.1408, 0.0373], ["F", "8f", 0, 0.3754, 0.6007], ["F", "8f", 0, 0.428, 0.0333]], "relaxed_in": "r²SCAN+rVV10", "starting_structure": "a measured one from the Crystallography Open Database"}, "values": {"refractive_index_at_long_wavelengths": 1.85, "electronic_permittivity": 3.41, "refractive_index_at_589_nm": 1.91, "refractive_index_at_589_nm_by_polarisation": {"along a": 1.92, "along b": 1.81, "along c": 1.98}, "birefringence_at_long_wavelengths": 0.135, "birefringence_at_589_nm": 0.164, "abbe_number": 20, "onset_of_direct_absorption_at_1_per_μm_eV": 4.28, "onset_above_band_gap_eV": 0.3, "onset_of_direct_absorption_at_10_per_μm_eV": 4.36, "direct_absorption_at_589_nm_per_μm": 0, "efficiency_of_an_ideal_solar_cell_0.5_μm_thick_by_direct_absorption_percent": 0.0}, "ground_state": {"method": "r²SCAN+rVV10", "program": "dft", "energy_above_hull_meV_per_atom": 0, "magnetic_order": "none"}, "notes_on_the_results": {"notes": ["Every transition is moved up by 0.59 eV, which makes the least direct gap 4.01 eV, as in HSE06. The band gap in HSE06 is 3.99 eV, and without phonons nothing is absorbed between the two.", "The transition across r²SCAN+rVV10's least direct gap, at the zone-boundary point k = (0, 1, 0), is forbidden or nearly so: its Kane energy 2|p|²/m is under 0.01 eV. The first transition at that point whose mean Kane energy is 1 eV or more lies 0.80 eV higher.", "Some polarisation reaches 1 per μm at 4.27 eV, and at 4.63 eV all of them do, a spread of 0.35 eV. By axis, it is first reached at 4.27 eV along a, 4.63 eV along b and 4.28 eV along c.", "Up to 11 eV, the mean ε₂, smoothed by 0.1 eV, has peaks of 4.7 at 5.8 eV and 4.3 at 6.3 eV."]}, "run_times": {"this_property": ["HSE06 single point with band energies (42 atoms, 12 k-points, bands at 6 k-points): 56 s on 32 vCPUs (AMD EPYC).", "r²SCAN+rVV10 single point with independent-particle optics (42 atoms, 20 k-points, 346 bands, k·p interpolation between the k-points): 79 s on 16 vCPUs (AMD EPYC).", "r²SCAN+rVV10 single point with independent-particle optics (42 atoms, 20 k-points, 1 k-point for the optics, 75 empty bands): 45 s on 16 vCPUs (AMD EPYC).", "Together these used 63 vCPU-minutes."]}}